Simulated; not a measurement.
{"formula": "Cu2ZnSiSe4", "space_group": "I-4", "property": "effective masses", "method": {"name": "r²SCAN without spin–orbit coupling or phonons, as the bare bands' conductivity masses, averaged over each edge's carriers at 300 K", "program": "The DFT code and BoltzTraP2 26.3.1"}, "notes": ["A carrier's mass is the harmonic mean over directions.", "The distance to the next band is the least at one k-point, among the states within 0.1 eV of the edge.", "The remaining notes are on the crystal's structure and ground state.", "r²SCAN puts Cu's and Ag's filled d levels too high, so such a compound's gap is typically 0.6 to 1.1 eV too narrow, and can close."], "caution": "Some of these results are doubtful; see the notes after them.", "structure": {"cell": {"a": 5.56, "c": 10.938}, "sites": [["Cu", "2a", 0, 0, 0], ["Cu", "2c", 0, 0.5, 0.25], ["Zn", "2b", 0, 0, 0.5], ["Si", "2d", 0, 0.5, 0.75], ["Se", "8g", 0.2368, 0.2553, 0.8709]], "relaxed_in": "r²SCAN", "starting_structure": "a calculated one from the Materials Project"}, "values": {"electron_mass_mₑ": 0.15, "electron_masses_by_direction_mₑ": {"in the ab plane": 0.15, "along c": 0.15}, "electron_density_of_states_mass_mₑ": 0.14, "effective_density_of_conduction_states_at_300_K_per_cm3": 1.3e+18, "conduction_bottom_at": "Γ", "distance_to_the_next_conduction_band_eV": 0.82, "hole_mass_mₑ": 0.89, "hole_masses_by_direction_mₑ": {"in the ab plane": 0.96, "along c": 0.79}, "hole_density_of_states_mass_mₑ": 1.5, "effective_density_of_valence_states_at_300_K_per_cm3": 4.6e+19, "valence_top_at": "Γ", "distance_to_the_next_valence_band_eV": 0.01}, "ground_state": {"method": "r²SCAN", "program": "dft", "energy_above_hull_meV_per_atom": 0, "magnetic_order": "none"}, "notes_on_the_results": {"notes": ["The gap of these bands, 1.12 eV, is well under HSE06's with spin–orbit coupling, 1.90, so a light band's mass is probably too light."], "on_the_method": {"known_error": "These bands' gap is far from HSE06's, which our tests don't cover, and a light band's mass can then be off by a factor of two or more."}}, "run_times": {"this_property": ["r²SCAN single point with band energies, 2 runs (8 atoms, 4×4×4 k-mesh): 19 s (bands at 67 k-points) and 19 s (bands at 97 k-points) on 4 vCPUs (AMD EPYC).", "r²SCAN single point with band energies, 4 runs (8 atoms, 4×4×4 k-mesh): from 9 s (bands at 320 k-points) to 16 s (bands at 296 k-points) on 16 vCPUs (AMD EPYC), summing to 45 s.", "BoltzTraP2, band interpolation and Boltzmann transport (8 atoms, 4 bands, 689 irreducible k-points): 43 s on 4 vCPUs (AMD EPYC).", "Together these used 17 vCPU-minutes."]}}